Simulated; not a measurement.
{"formula": "Mn2TiSb", "space_group": "Fm-3m", "property": "Bader charges", "method": {"name": "r²SCAN, with Bader's analysis of the density", "program": "our DFT code", "known_error": "In our tests on over 100 crystals, our DFT code's and VASP's mean charges of an element differed by 0.01 e in the median, and by about 0.3 e at most, in perchlorates, where our DFT code's match a calculation with all the electrons."}, "notes": ["A Bader charge is not an oxidation state: in a salt it's usually smaller, and in an alloy it also counts how the atoms share the space.", "Our own script averages the atoms' charges, and gives any maximum of the density on a bond between two like atoms of a non-metal or metalloid to those atoms.", "Electrons between the atoms, as in an electride, count as an atom's unless the density has a maximum there.", "The values leave out spin–orbit coupling.", "The remaining notes are on the crystal's structure and ground state.", "r²SCAN can give a metal moments that are too large, or that the real one lacks, and can choose the wrong order.", "r²SCAN's large moments on Mn made several metals' volumes over 5% too large in our tests."], "values": {"mean_charges_e": {"Mn": 0.02, "Ti": 0.95, "Sb": -1.0}, "mean_basin_volumes_Å3": {"Mn": 14.2, "Ti": 12.0, "Sb": 23.9}}, "structure": {"cell": {"a": 6.359}, "sites": [["Mn", "8c", 0.25, 0.25, 0.25], ["Ti", "4a", 0, 0, 0], ["Sb", "4b", 0.5, 0.5, 0.5]], "relaxed_in": "r²SCAN", "starting_structure": "a calculated one from the Alexandria database"}, "ground_state": {"method": "r²SCAN", "program": "our DFT code", "energy_above_hull_meV_per_atom": 77, "magnetic_order": "ferrimagnetic"}, "run_times": {"this_property": ["Our DFT code, r²SCAN single point with Bader charges (4 atoms, 15×15×15 k-mesh, spin-polarised): 58 s on 4 vCPUs (Intel Xeon)."]}}